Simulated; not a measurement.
{"subject": "A step of wet etching: the B–O bond of B(OH)F–OSi(OH)₃, attacked in water by HF with H₃O⁺, with 3 further water molecules", "context": "The cluster is a free molecule that stands for one site of borosilicate glass, with no lattice to hold it. The etchant is met in acidified HF. Clusters and etchants are crossed systematically, so this needn't be a workable etch, and one step's rate isn't a film's etch rate.", "cluster_smiles": "O[Si](O)(O)[O:2][B:1](O)F", "etchant_smiles": "[FH:3].[OH3+]", "numbered_atoms": "1 is the centre, 2 leaves it, and 3 or an atom like it attacks. Protons on N, O, S and halogens are free to move, so the names are of the starting forms.", "total_charge": 1, "method": {"search": "A learned potential (OrbMol-v2), with a correction for the solvent that we fitted to DFT, searched at random for the complexes, intermediates and saddles, with protons passing directly or by way of the other molecules. It kept only paths on which the named etchant breaks the named bond, though a water may bind the centre too, and which leave the cluster's other bonds whole. So an attack by another of the molecules, on another bond or on a capping group may be faster. Most of that search ran on a quicker network that we taught to copy the potential, which then refined the lowest. All structures are closed shells, so no path by way of radicals, or of the solid's own electrons and holes, was searched.", "structures_and_vibrations": "B3LYP-D4 in PySCF, in a C-PCM continuum of water with SMD's radii (but at least 2 Å for metals), then converged the lowest candidates, followed each saddle downhill to both its ends by relaxations in short steps, and gave the vibrations, by differences of its forces. Its basis is def2-SVP on H to F, and def2-TZVP on heavier atoms without the main groups' f functions, with diffuse functions on N, chalcogens and halogens. Every structure, vibration and energy here is from DFT or beyond. ", "energies": "Final energies are single points by PySCF, in the def2-TZVPD basis with density fitting, in SMD's continuum of water at 25 °C, with SMD18's radii for Br and I and at least 2 Å for each metal. Elements past Kr have def2's scalar-relativistic core potentials, and there is no other relativity, no spin–orbit coupling and no counterpoise correction. The second continuum is C-PCM, with 1.2 times the van der Waals radii (1.32 Å for H, and at least 2.4 Å for metals) and no surface tensions. The values in a vacuum are on the same structures. There most ions with two or more negative charges don't bind their last electrons, which only the basis holds in. CCSD(T) is a composite estimate of its basis limit in a vacuum, with ωB97M-V's solvation energy added: Hartree–Fock in quadruple zeta, MP2's correlation extrapolated from triple and quadruple zeta (both by PySCF), and Psi4's DLPNO-CCSD(T) less its local MP2 in triple zeta, with its normal cut-offs, but for a tight one on pairs and looser ones on triples. The bases are jun-cc-pV(n+d)Z for H, B to F and Al to Cl, cc-pwCVnZ for the d block, and aug-cc-pwCVnZ less its highest diffuse shell for the heavier p block, with core potentials from Cu on. The d block's outer cores and the heavier p block's d shells are correlated, and other cores are frozen. On 14 small reactions of ours, the local approximation was 0.014 eV (0.6% of their mean size) from canonical CCSD(T) on average, and at most 0.04 eV (3%), and bound every complex a little too weakly.", "charges_and_bond_orders": "Charges, Wiberg's bond orders (both in intrinsic atomic orbitals) and frontier levels are ωB97M-V's in SMD. Atoms are numbered by their lines in that point's own structure, and angles are in degrees.", "free_energies": "A free energy adds to each method's energy the zero-point and thermal terms of a rigid rotor and harmonic oscillator, with Grimme's free-rotor entropy for soft modes, at 1 mol/L. Each state is the lowest arrangement that was found for it, with no symmetry number or entropy of conformers, so values are for one bond. Changes of conformer and of hydrogen bonds, the moves of protons away from an intermediate's centre or within the reactants' and products' complexes, and a metal's uptake of water are all taken to be fast.", "barriers_and_rates": "The barrier is the largest rise in free energy along the path, from the separate reactants, their complex, or any intermediate that is reached before that rise's top. B3LYP-D4, with estimated thermal terms, judges which minima off the path are so reached. But where such a minimum seemed deep enough to raise the barrier, and its way in lay within about 30 kJ/mol of that top, ωB97M-V at 25 °C settles it for all methods. Every method's barrier is along the path that is lowest by ωB97M-V, which needn't be its own lowest. Rates are Eyring's, with no tunnelling or recrossing. The continuum is that of pure water at 25 °C at every temperature, which is a rough stand-in for a hot or concentrated bath, and its own entropy is counted in the energy. Bringing molecules together costs a gas's entropy here, so a barrier from the separate reactants probably grows too fast with temperature, by roughly 15 kJ/mol in 100 K, and these rates give no reliable activation energy."}, "known_errors": "These calculations missed their check against measurements, in every method. On 31 measured rates of molecules in water, ωB97M-V's barriers are 13 kJ/mol (17%) off on average, which is over a hundredfold in rate. It orders 49 of 53 clearly different pairs of molecules' rates rightly, but its differences are about as far off as the measured ones are large. Against 19 etch rates of Si, Ge and their compounds, each taken as one site's barrier, it's 27 kJ/mol (30%) off, and orders only 16 of 21 clear pairs rightly, so it doesn't predict selectivities. Its 22 activation energies are 30 kJ/mol (51%) too low on average. No molecule tested an oxidation, fluoride's attack on Si, or any bond of Si or Ge but Si–O, and nothing tested HfO₂, ZrO₂, a low-k film or any III–V compound but AlN. For four reactions of fluoroborates, ωB97M-V's barriers are 16 kJ/mol (17%) off on average. In our own tests, three new searches in place of the one, with an earlier and less thorough way of following them up, moved 102 barriers by 4 kJ/mol (6%) on average, 13 of them by over 10, and by at most 26. Converging and vibrating the structures again in a triple-zeta basis on every atom moved 21 smaller cases' barriers by 1.2 kJ/mol (1.4%) on average, and by at most 4. The forces leave out the grid's response. Adding it, on a finer grid, moved 34 structures' free energies by 0.3 kJ/mol on average (0.4% of a typical barrier), and by at most 3.", "separate_reactants": {"about": "The zero of every level is the cluster alone at 1 mol/L, and the etchant together with its waters at 1 mol/L, each in the continuum. That leaves out the coming together of HF and H₃O⁺ from a dilute bath, whose free energy is +21 kJ/mol by ωB97M-V at 1 mol/L, from three waters round each.", "cluster": {"centre": "B2", "centre's_charge": 1.08, "centre's_neighbours": [{"atoms": "B2–O4", "group": "O(Si), which leaves", "length_ang": 1.362, "bond_order": 0.97, "charge": -0.88, "hydrogen_bonds_accepted": 0}, {"atoms": "B2–O1", "group": "OH", "length_ang": 1.352, "bond_order": 1.04, "charge": -0.75, "hydrogen_bonds_accepted": 0, "angle_from_the_leaving_atom": 126}, {"atoms": "B2–F3", "group": "F", "length_ang": 1.349, "bond_order": 0.84, "charge": -0.45, "hydrogen_bonds_accepted": 0, "angle_from_the_leaving_atom": 117}], "highest_filled_eV": -11.726, "lowest_empty_eV": 0.464}, "etchant_with_its_waters": {"molecules": "HF + H₃O⁺ + 3 H₂O", "highest_filled_eV": -12.274, "imaginary_modes_counted_as_real_per_cm": ["30i"]}}, "mechanism": "associative: the centre takes a new group, and the bond breaks afterwards", "lowest_path_found": [{"point": "the reactants' complex", "molecules": "BSiH₄O₅F + HF + H₃O⁺ + 3 H₂O", "free_energy_at_25_C_kJ_per_mol": {"ωB97M-V": 18.3, "PBE0-D3(BJ)": 17.1, "r²SCAN-D4": 17.3, "LC-ωPBE-D3(BJ)": 20.5, "ωB97M-V in C-PCM": 24.3}, "energy_without_thermal_terms_by_ωB97M-V_kJ_per_mol": -45.0, "centre": "B6", "centre's_charge": 1.04, "centre's_neighbours": [{"atoms": "B6–O5", "group": "O(Si), which leaves", "length_ang": 1.362, "bond_order": 0.97, "charge": -0.88, "hydrogen_bonds_accepted": 0}, {"atoms": "B6–O7", "group": "OH", "length_ang": 1.345, "bond_order": 1.08, "charge": -0.74, "hydrogen_bonds_accepted": 0, "angle_from_the_leaving_atom": 124}, {"atoms": "B6–F8", "group": "F", "length_ang": 1.355, "bond_order": 0.83, "charge": -0.45, "hydrogen_bonds_accepted": 0, "angle_from_the_leaving_atom": 119}]}, {"point": "saddle 1", "what": "Between the two ends of its descents, B6–F9 forms and H18 moves from F9 to O12.", "unstable_mode_per_cm": "290i", "that_mode_mostly_changes": ["B6–F9", "O12–H18", "F9–H18"], "free_energy_at_25_C_kJ_per_mol": {"ωB97M-V": 33.0, "PBE0-D3(BJ)": 34.4, "r²SCAN-D4": 29.2, "LC-ωPBE-D3(BJ)": 37.8, "ωB97M-V in C-PCM": 32.5}, "energy_without_thermal_terms_by_ωB97M-V_kJ_per_mol": -33.4, "centre": "B6", "centre's_charge": 1.03, "centre's_neighbours": [{"atoms": "B6–O5", "group": "O(Si), which leaves", "length_ang": 1.368, "bond_order": 0.92, "charge": -0.87, "hydrogen_bonds_accepted": 0}, {"atoms": "B6–O7", "group": "OH", "length_ang": 1.383, "bond_order": 0.93, "charge": -0.71, "hydrogen_bonds_accepted": 1, "angle_from_the_leaving_atom": 117}, {"atoms": "B6–F8", "group": "F", "length_ang": 1.36, "bond_order": 0.82, "charge": -0.46, "hydrogen_bonds_accepted": 0, "angle_from_the_leaving_atom": 119}, {"atoms": "B6–F9", "group": "FH", "length_ang": 1.999, "bond_order": 0.24, "charge": -0.51, "hydrogen_bonds_accepted": 0, "angle_from_the_leaving_atom": 100}], "other_changing_bonds": [{"atoms": "F9–H18", "length_ang": 1.093, "bond_order": 0.45}, {"atoms": "O12–H18", "length_ang": 1.267, "bond_order": 0.36}]}, {"point": "intermediate 1", "what": "an adduct", "molecules": "BSiH₄O₅F₂⁻ + 2 H₃O⁺ + 2 H₂O", "free_energy_at_25_C_kJ_per_mol": {"ωB97M-V": 5.1, "PBE0-D3(BJ)": 4.2, "r²SCAN-D4": 1.8, "LC-ωPBE-D3(BJ)": 8.0, "ωB97M-V in C-PCM": 20.3}, "energy_without_thermal_terms_by_ωB97M-V_kJ_per_mol": -78.9, "centre": "B6", "centre's_charge": 1.02, "centre's_neighbours": [{"atoms": "B6–O5", "group": "O(Si), which leaves", "length_ang": 1.435, "bond_order": 0.79, "charge": -0.9, "hydrogen_bonds_accepted": 0}, {"atoms": "B6–O7", "group": "OH", "length_ang": 1.471, "bond_order": 0.74, "charge": -0.74, "hydrogen_bonds_accepted": 1, "angle_from_the_leaving_atom": 111}, {"atoms": "B6–F8", "group": "F", "length_ang": 1.415, "bond_order": 0.72, "charge": -0.52, "hydrogen_bonds_accepted": 0, "angle_from_the_leaving_atom": 110}, {"atoms": "B6–F9", "group": "F", "length_ang": 1.451, "bond_order": 0.66, "charge": -0.51, "hydrogen_bonds_accepted": 1, "angle_from_the_leaving_atom": 110}]}, {"point": "saddle 2", "what": "Between the two ends of its descents, H27 moves from O11 to O5.", "unstable_mode_per_cm": "572i", "that_mode_mostly_changes": ["O11–H27", "O5–H27"], "free_energy_at_25_C_kJ_per_mol": {"ωB97M-V": 13.0, "PBE0-D3(BJ)": 13.0, "r²SCAN-D4": 7.9, "LC-ωPBE-D3(BJ)": 14.0, "ωB97M-V in C-PCM": 28.0}, "energy_without_thermal_terms_by_ωB97M-V_kJ_per_mol": -56.6, "centre": "B6", "centre's_charge": 1.04, "centre's_neighbours": [{"atoms": "B6–O5", "group": "OH(Si), which leaves", "length_ang": 1.533, "bond_order": 0.62, "charge": -0.82, "hydrogen_bonds_accepted": 0}, {"atoms": "B6–O7", "group": "OH", "length_ang": 1.452, "bond_order": 0.78, "charge": -0.74, "hydrogen_bonds_accepted": 1, "angle_from_the_leaving_atom": 110}, {"atoms": "B6–F8", "group": "F", "length_ang": 1.402, "bond_order": 0.74, "charge": -0.49, "hydrogen_bonds_accepted": 0, "angle_from_the_leaving_atom": 107}, {"atoms": "B6–F9", "group": "F", "length_ang": 1.396, "bond_order": 0.75, "charge": -0.5, "hydrogen_bonds_accepted": 0, "angle_from_the_leaving_atom": 106}], "other_changing_bonds": [{"atoms": "O5–H27", "length_ang": 1.173, "bond_order": 0.43}, {"atoms": "O11–H27", "length_ang": 1.252, "bond_order": 0.38}]}, {"point": "intermediate 2", "what": "an adduct", "molecules": "BSiH₅O₅F₂ + H₃O⁺ + 3 H₂O", "free_energy_at_25_C_kJ_per_mol": {"ωB97M-V": 6.6, "PBE0-D3(BJ)": 9.4, "r²SCAN-D4": 6.9, "LC-ωPBE-D3(BJ)": 9.5, "ωB97M-V in C-PCM": 13.3}, "energy_without_thermal_terms_by_ωB97M-V_kJ_per_mol": -67.0, "centre": "B6", "centre's_charge": 1.04, "centre's_neighbours": [{"atoms": "B6–O5", "group": "OH(Si), which leaves", "length_ang": 1.543, "bond_order": 0.59, "charge": -0.76, "hydrogen_bonds_accepted": 0}, {"atoms": "B6–O7", "group": "OH", "length_ang": 1.432, "bond_order": 0.82, "charge": -0.75, "hydrogen_bonds_accepted": 1, "angle_from_the_leaving_atom": 106}, {"atoms": "B6–F8", "group": "F", "length_ang": 1.406, "bond_order": 0.73, "charge": -0.5, "hydrogen_bonds_accepted": 0, "angle_from_the_leaving_atom": 106}, {"atoms": "B6–F9", "group": "F", "length_ang": 1.397, "bond_order": 0.75, "charge": -0.5, "hydrogen_bonds_accepted": 0, "angle_from_the_leaving_atom": 107}]}, {"point": "held point 1", "what": "No clearly lower saddle was found for this part, in which B6–O5 breaks. So B3LYP-D4 held that bond at a series of lengths, and relaxed each structure from its neighbour, starting from an arrangement that the learned potential had searched for. This is that scan's highest point.", "scan's_lengths_ang": [1.56, 1.69, 1.85, 2.03, 2.19, 2.35], "scan's_B3LYP-D4_energies_above_a_minimum_with_the_bond_whole_kJ_per_mol": [4.2, 6.0, 13.3, 17.8, 18.8, 19.0], "free_energy_at_25_C_kJ_per_mol": {"ωB97M-V": 28.4, "PBE0-D3(BJ)": 34.2, "r²SCAN-D4": 29.9, "LC-ωPBE-D3(BJ)": 40.5, "ωB97M-V in C-PCM": 33.1}, "energy_without_thermal_terms_by_ωB97M-V_kJ_per_mol": -47.7, "centre": "B6", "centre's_charge": 1.12, "centre's_neighbours": [{"atoms": "B6–O5", "group": "OH(Si), which leaves", "length_ang": 2.35, "bond_order": 0.13, "charge": -0.87, "hydrogen_bonds_accepted": 0}, {"atoms": "B6–O7", "group": "OH", "length_ang": 1.352, "bond_order": 1.0, "charge": -0.73, "hydrogen_bonds_accepted": 1, "angle_from_the_leaving_atom": 98}, {"atoms": "B6–F8", "group": "F", "length_ang": 1.341, "bond_order": 0.85, "charge": -0.44, "hydrogen_bonds_accepted": 0, "angle_from_the_leaving_atom": 93}, {"atoms": "B6–F9", "group": "F", "length_ang": 1.342, "bond_order": 0.85, "charge": -0.45, "hydrogen_bonds_accepted": 0, "angle_from_the_leaving_atom": 93}]}, {"point": "the products' complex", "molecules": "SiH₄O₄ + BH₄O₂F₂⁺ + 3 H₂O", "free_energy_at_25_C_kJ_per_mol": {"ωB97M-V": -4.8, "PBE0-D3(BJ)": -4.0, "r²SCAN-D4": -4.5, "LC-ωPBE-D3(BJ)": -2.8, "ωB97M-V in C-PCM": 8.5}, "energy_without_thermal_terms_by_ωB97M-V_kJ_per_mol": -84.6, "centre": "B6", "centre's_charge": 1.09, "centre's_neighbours": [{"atoms": "B6–O5", "group": "OH(Si), which leaves", "length_ang": 3.488, "bond_order": 0, "charge": -0.88, "hydrogen_bonds_accepted": 1}, {"atoms": "B6–O7", "group": "OH₂", "length_ang": 1.509, "bond_order": 0.64, "charge": -0.61, "hydrogen_bonds_accepted": 0}, {"atoms": "B6–F8", "group": "F", "length_ang": 1.384, "bond_order": 0.77, "charge": -0.49, "hydrogen_bonds_accepted": 0}, {"atoms": "B6–F9", "group": "F", "length_ang": 1.384, "bond_order": 0.77, "charge": -0.49, "hydrogen_bonds_accepted": 0}, {"atoms": "B6–O13", "group": "OH₂", "length_ang": 1.493, "bond_order": 0.67, "charge": -0.63, "hydrogen_bonds_accepted": 0}]}], "barrier": {"at_25_C_kJ_per_mol": {"ωB97M-V": 42.8, "PBE0-D3(BJ)": 46.4, "r²SCAN-D4": 43.9, "LC-ωPBE-D3(BJ)": 52.2, "ωB97M-V in C-PCM": 45.3}, "range_over_the_methods_kJ_per_mol": 9.4, "that_range_as_percent_of_ωB97M-V's_barrier": 22, "by_ωB97M-V_it_runs": "from intermediate 3, a side well that is reached more easily than that top, to held point 1", "its_parts_by_ωB97M-V_kJ_per_mol": {"energy_in_a_vacuum": 29.7, "the_continuum": 10.4, "zero_point_energy": 0.0, "thermal_enthalpy": -1.9, "minus_T_times_entropy": 4.6}, "the_same_rise_by_the_structures'_B3LYP-D4_kJ_per_mol": 44.7}, "rates": [{"celsius": 25, "barrier_by_ωB97M-V_kJ_per_mol": 42.8, "log10_of_the_rate_per_second_with_1_mol_per_L_of_etchant_with_its_parts_together": {"ωB97M-V": 5.3, "PBE0-D3(BJ)": 4.7, "r²SCAN-D4": 5.1, "LC-ωPBE-D3(BJ)": 3.6, "ωB97M-V in C-PCM": 4.9}}, {"celsius": 80, "barrier_by_ωB97M-V_kJ_per_mol": 44.0, "log10_of_the_rate_per_second_with_1_mol_per_L_of_etchant_with_its_parts_together": {"ωB97M-V": 6.4, "PBE0-D3(BJ)": 5.9, "r²SCAN-D4": 6.3, "LC-ωPBE-D3(BJ)": 5.1, "ωB97M-V in C-PCM": 6.1}}], "another_path": {"mechanism": "associative: the centre takes a new group, and the bond breaks afterwards", "points": ["the reactants' complex", "saddle 1", "intermediate 1", {"point": "held point 2", "what": "No lower saddle was found for this part, in which B6–O5 breaks and H27 moves from O13 to O5. In its place this is the structure relaxed with O5–B6 held apart, from which DFT falls to the bonded side when it's let go.", "force_left_on_that_bond_eV_per_ang": 0.11, "free_energy_at_25_C_kJ_per_mol": {"ωB97M-V": 32.4, "PBE0-D3(BJ)": 35.7, "r²SCAN-D4": 35.2, "LC-ωPBE-D3(BJ)": 39.9, "ωB97M-V in C-PCM": 36.8}, "energy_without_thermal_terms_by_ωB97M-V_kJ_per_mol": -32.7, "centre": "B6", "centre's_charge": 1.15, "centre's_neighbours": [{"atoms": "B6–O5", "group": "OH(Si), which leaves", "length_ang": 3.096, "bond_order": 0.03, "charge": -0.93, "hydrogen_bonds_accepted": 0}, {"atoms": "B6–O7", "group": "OH", "length_ang": 1.34, "bond_order": 1.04, "charge": -0.72, "hydrogen_bonds_accepted": 1, "angle_from_the_leaving_atom": 90}, {"atoms": "B6–F8", "group": "F", "length_ang": 1.336, "bond_order": 0.87, "charge": -0.44, "hydrogen_bonds_accepted": 0, "angle_from_the_leaving_atom": 91}, {"atoms": "B6–F9", "group": "F", "length_ang": 1.336, "bond_order": 0.86, "charge": -0.44, "hydrogen_bonds_accepted": 0, "angle_from_the_leaving_atom": 91}]}, "the products' complex"], "barrier_at_25_C_kJ_per_mol": {"ωB97M-V": 46.8, "PBE0-D3(BJ)": 48.0, "r²SCAN-D4": 49.2, "LC-ωPBE-D3(BJ)": 51.6, "ωB97M-V in C-PCM": 49.0}}, "other_minima": [{"point": "intermediate 3", "what": "an adduct", "molecules": "BSiH₅O₅F₂ + H₃O⁺ + 3 H₂O", "free_energy_at_25_C_kJ_per_mol": {"ωB97M-V": -14.3, "PBE0-D3(BJ)": -12.2, "r²SCAN-D4": -14.0, "LC-ωPBE-D3(BJ)": -11.7, "ωB97M-V in C-PCM": -12.2}, "energy_without_thermal_terms_by_ωB97M-V_kJ_per_mol": -87.8, "centre": "B6", "centre's_charge": 1.04, "centre's_neighbours": [{"atoms": "B6–O5", "group": "O(Si), which leaves", "length_ang": 1.42, "bond_order": 0.82, "charge": -0.91, "hydrogen_bonds_accepted": 0}, {"atoms": "B6–O7", "group": "OH₂", "length_ang": 1.527, "bond_order": 0.62, "charge": -0.62, "hydrogen_bonds_accepted": 0, "angle_from_the_leaving_atom": 112}, {"atoms": "B6–F8", "group": "F", "length_ang": 1.4, "bond_order": 0.75, "charge": -0.5, "hydrogen_bonds_accepted": 0, "angle_from_the_leaving_atom": 113}, {"atoms": "B6–F9", "group": "F", "length_ang": 1.419, "bond_order": 0.71, "charge": -0.49, "hydrogen_bonds_accepted": 1, "angle_from_the_leaving_atom": 110}]}], "net_reaction": {"about": "That bond's reaction with the neutral reagent, between separate molecules in the continuum with no explicit water, each at 1 mol/L but for water, which is pure. Against eight measured equilibria, ωB97M-V's net reactions are 28 kJ/mol (109%) too favourable for the four in which HF replaces a borate's OH, and 6 (47%) off on average for the rest. Against the NBS tables (Wagman et al., J. Phys. Chem. Ref. Data 11, Suppl. 2, 1982), ωB97M-V in SMD hydrates a lone HF 14 kJ/mol (43%) too weakly, and a water 4 kJ/mol (16%) too strongly, which by itself makes the side with HF too high.", "smiles": "F + OB(F)O[Si](O)(O)O >> OB(F)F + O[Si](O)(O)O", "free_energy_at_25_C_kJ_per_mol": {"ωB97M-V": -17.8, "PBE0-D3(BJ)": -17.0, "r²SCAN-D4": -20.1, "LC-ωPBE-D3(BJ)": -16.6, "CCSD(T)": -16.7, "ωB97M-V in C-PCM": -11.1}, "energy_without_thermal_terms_by_ωB97M-V_kJ_per_mol": -8.6}, "other_saddles_or_held_points": {"about": "These are the structures' own B3LYP-D4 energies, with no thermal terms, above the reactants' complex. None is on the paths above.", "list": [{"between": ["intermediate 3", "intermediate 1"], "is_a_saddle": true, "energy_kJ_per_mol": -31.4, "changing_bonds_ang": ["O–H 1.23", "O–H 1.19"]}, {"between": ["intermediate 3", "an adduct"], "is_a_saddle": true, "energy_kJ_per_mol": -2.7, "changing_bonds_ang": ["O–H 1.23", "O–H 1.20"]}, {"between": ["the reactants' complex", "an adduct"], "is_a_saddle": true, "energy_kJ_per_mol": 18.9, "changing_bonds_ang": ["B–O 1.97", "F–H 1.21", "O–H 1.14"]}, {"between": ["the reactants' complex", "intermediate 3"], "is_a_saddle": true, "energy_kJ_per_mol": 22.0, "changing_bonds_ang": ["B–F 2.05", "O–H 1.54", "F–H 1.11", "O–H 1.24", "O–H 1.02"]}, {"between": ["the products' complex", "intermediate 3"], "is_a_saddle": false, "energy_kJ_per_mol": 28.7, "changing_bonds_ang": ["O–B 3.10"]}, {"between": ["the products' complex", "an adduct"], "is_a_saddle": true, "energy_kJ_per_mol": 37.0, "changing_bonds_ang": ["O–B 2.06", "O–H 1.51", "O–H 1.04"]}, {"between": ["intermediate 3", "intermediate 2"], "is_a_saddle": true, "energy_kJ_per_mol": 56.3, "changing_bonds_ang": ["O–H 2.89"]}]}, "starts_in_the_search": 9930, "doubts": ["Some of these results are doubtful; see the notes after them."], "series": ["B–OSi(OH)₃, with OH or F on the centre, in which what changes is the number of F groups on the centre", "B(OH)F–OSi(OH)₃ with each etchant"], "structures_ang": {"the separate cluster": ["O 2.214 0.221 0.915", "B 1.408 1.236 0.529", "F 1.891 2.487 0.670", "O 0.155 1.106 0.010", "Si -0.837 -0.156 -0.343", "O -2.262 -0.012 0.423", "O 0.053 -1.451 0.114", "O -1.266 -0.151 -1.909", "H 1.799 -0.653 0.785", "H -2.289 -0.008 1.391", "H -0.277 -2.356 0.008", "H -0.589 -0.264 -2.593"], "the reactants' complex": ["O -2.928 1.110 -1.825", "Si -1.583 1.082 -0.911", "O -2.016 1.506 0.616", "O -0.470 2.048 -1.576", "O -0.954 -0.422 -0.747", "B -1.335 -1.640 -0.274", "O -0.546 -2.729 -0.299", "F -2.576 -1.788 0.248", "F 0.760 -0.909 2.463", "O 1.979 2.062 -0.370", "O -1.373 0.059 2.783", "O 2.326 -0.344 0.551", "O 1.911 -2.084 -1.325", "H -2.859 1.050 -2.790", "H -2.389 2.382 0.798", "H 0.433 2.086 -1.175", "H 0.344 -2.559 -0.690", "H 1.664 -0.540 1.290", "H 2.179 -1.007 -0.206", "H 2.705 2.301 -0.972", "H 2.010 2.724 0.342", "H -2.045 -0.635 2.880", "H -0.220 -0.475 2.586", "H 2.177 0.600 0.202", "H 1.858 -1.702 -2.217", "H 2.591 -2.777 -1.375", "H -1.643 0.601 1.995"], "saddle 1": ["O 0.224 -1.948 0.591", "Si 1.607 -1.100 0.353", "O 2.065 -1.337 -1.203", "O 2.671 -1.659 1.451", "O 1.408 0.494 0.429", "B 0.878 1.605 1.027", "O -0.100 2.291 0.330", "F 1.644 2.294 1.915", "F -0.232 0.726 2.438", "O 0.800 0.212 -3.116", "O -1.145 1.088 -1.742", "O -2.476 0.378 1.793", "O -2.089 -0.968 -0.489", "H -0.036 -2.165 1.501", "H 2.299 -2.230 -1.501", "H 3.514 -1.200 1.586", "H -0.385 3.133 0.718", "H -1.273 0.554 2.150", "H -2.470 -0.161 0.955", "H 1.399 0.914 -3.417", "H 1.331 -0.346 -2.501", "H -0.771 1.623 -0.974", "H -0.342 0.763 -2.319", "H -2.952 -0.148 2.457", "H -2.706 -1.589 -0.908", "H -1.298 -1.486 -0.203", "H -1.566 0.261 -1.323"], "intermediate 1": ["O -1.086 -1.076 1.645", "Si -0.258 -2.058 0.615", "O -0.331 -3.629 1.054", "O -1.095 -1.800 -0.791", "O 1.296 -1.726 0.507", "B 2.269 -0.696 0.282", "O 2.035 0.467 1.153", "F 3.569 -1.203 0.514", "F 2.228 -0.281 -1.109", "O 0.547 1.616 -2.069", "O -1.774 0.578 -1.603", "O 0.455 2.279 0.489", "O -1.975 1.373 0.859", "H -1.808 0.492 1.276", "H -1.199 -4.036 1.195", "H -0.937 -2.403 -1.536", "H 1.104 1.494 0.801", "H -0.489 2.021 0.731", "H 1.224 0.920 -1.913", "H 0.801 2.098 -2.872", "H -0.897 1.007 -1.896", "H -1.543 -0.381 -1.367", "H 0.493 2.247 -0.512", "H -0.776 -1.011 2.561", "H 2.866 0.918 1.366", "H -2.002 0.996 -0.706", "H -2.715 1.792 1.327"], "saddle 2": ["O -1.718 0.000 -0.819", "Si -0.756 1.309 -0.878", "O -1.594 2.643 -0.485", "O -0.043 1.348 -2.339", "O 0.401 1.167 0.317", "B 1.901 1.454 0.182", "O 2.585 0.309 -0.390", "F 2.029 2.599 -0.618", "F 2.370 1.672 1.479", "O -0.374 -2.315 -1.358", "O -0.020 -0.400 2.115", "O 1.523 -1.852 0.368", "O -2.513 -0.962 1.713", "H -1.315 -0.868 -1.075", "H -2.326 2.942 -1.046", "H 0.600 2.044 -2.543", "H 2.609 0.333 -1.359", "H 2.009 -0.988 0.022", "H -0.057 -2.386 -2.274", "H 0.811 -2.088 -0.321", "H -2.495 -0.588 0.806", "H -1.009 -0.641 2.106", "H 0.207 -0.061 2.997", "H -0.867 -3.137 -1.191", "H 1.027 -1.557 1.173", "H -3.165 -0.433 2.199", "H 0.179 0.456 1.223"], "intermediate 2": ["O 2.238 0.491 -0.669", "Si 1.620 -0.853 0.007", "O 0.906 -1.777 -1.099", "O 2.817 -1.615 0.783", "O 0.404 -0.405 1.105", "B 0.340 0.868 1.973", "O -0.608 1.732 1.336", "F 1.651 1.379 2.001", "F -0.044 0.477 3.259", "O 0.740 2.040 -2.420", "O -1.369 1.496 -1.106", "O -1.744 -1.725 1.218", "O -1.683 -1.074 -1.463", "H 2.715 1.124 -0.107", "H -0.022 -1.573 -1.384", "H 2.644 -2.413 1.306", "H -0.776 2.558 1.813", "H -2.284 -1.401 -2.151", "H -0.545 1.738 -1.684", "H 1.384 1.488 -1.921", "H 0.739 1.689 -3.324", "H -0.471 -0.977 1.167", "H -1.636 -2.638 1.535", "H -1.087 1.605 -0.128", "H -2.381 -1.308 1.823", "H -1.554 0.513 -1.264", "H -1.995 -1.440 -0.607"], "held point 1": ["O 2.356 -1.046 0.254", "Si 1.002 -1.687 -0.369", "O 0.587 -1.025 -1.827", "O 1.362 -3.273 -0.512", "O -0.274 -1.379 0.606", "B -0.262 -0.079 2.564", "O -0.181 1.135 1.975", "F 0.811 -0.713 3.059", "F -1.465 -0.533 2.945", "O 0.339 1.718 -1.675", "O -1.678 1.668 -0.119", "O -2.685 -0.707 -0.499", "O 1.996 1.649 0.574", "H 2.359 -0.071 0.409", "H 1.087 -1.296 -2.613", "H 0.685 -3.886 -0.834", "H 0.713 1.383 1.601", "H 1.576 1.909 -0.276", "H -0.918 1.751 -0.813", "H 0.445 0.765 -1.911", "H 0.324 2.217 -2.507", "H -1.162 -1.235 0.199", "H -2.846 -0.967 -1.421", "H -1.201 1.525 0.757", "H -3.501 -0.920 -0.016", "H -2.152 0.792 -0.312", "H 2.685 2.305 0.761"], "the products' complex": ["O 2.840 0.847 2.382", "Si 1.853 0.283 1.216", "O 2.135 -1.313 1.201", "O 2.121 1.025 -0.231", "O 0.253 0.523 1.507", "B -2.415 -0.575 -0.452", "O -1.421 -1.205 0.492", "F -2.740 -1.523 -1.406", "F -3.501 -0.142 0.289", "O 0.403 0.269 -2.271", "O -1.189 2.570 0.507", "O 0.394 -2.806 -0.388", "O -1.809 0.607 -1.132", "H 2.918 1.802 2.528", "H 1.586 -1.890 0.623", "H 3.034 1.143 -0.538", "H -0.794 -1.893 0.077", "H -1.657 1.405 -0.533", "H 0.579 -0.661 -2.486", "H 1.084 0.523 -1.604", "H -0.183 1.372 1.238", "H -0.743 3.326 0.089", "H -1.888 2.950 1.064", "H 0.566 -2.773 -1.344", "H 0.291 -3.747 -0.171", "H -0.899 0.429 -1.628", "H -0.818 -0.546 0.971"], "held point 2": ["O 2.158 -0.976 0.344", "Si 1.854 -1.255 -1.261", "O 3.024 -0.652 -2.229", "O 1.892 -2.880 -1.417", "O 0.454 -0.540 -1.614", "B 0.507 2.434 -0.753", "O -0.271 2.135 0.296", "F 0.022 2.800 -1.944", "F 1.837 2.401 -0.627", "O 0.593 0.271 1.963", "O -2.818 1.742 -0.185", "O -1.313 -1.416 2.365", "O -1.845 -0.920 -0.387", "H 2.924 -1.396 0.767", "H 3.078 0.306 -2.366", "H 1.864 -3.275 -2.301", "H -1.259 2.075 0.114", "H -0.993 -2.293 2.635", "H -0.171 -0.375 2.174", "H -2.268 -0.036 -0.348", "H 1.242 -0.230 1.357", "H 0.223 1.018 1.403", "H -3.185 2.166 -0.979", "H -1.718 -1.172 0.551", "H -1.989 -1.171 3.019", "H -3.443 1.947 0.530", "H -0.398 -0.709 -1.108"], "intermediate 3": ["O -1.436 -2.254 -0.581", "Si -1.848 -0.692 -0.304", "O -3.432 -0.701 0.084", "O -1.581 0.273 -1.620", "O -0.877 -0.082 0.803", "B 0.105 -0.299 1.805", "O 1.410 -0.831 1.217", "F -0.287 -1.235 2.769", "F 0.439 0.932 2.427", "O 1.041 -3.156 0.231", "O 2.415 0.631 -0.776", "O 0.309 2.071 -1.407", "O -0.209 3.137 0.829", "H -2.018 -2.834 -1.096", "H -3.907 0.140 0.170", "H -2.138 0.206 -2.412", "H 1.798 -0.260 0.489", "H 0.018 2.444 1.483", "H 0.156 -2.986 -0.168", "H 1.632 -3.350 -0.515", "H 1.328 -1.786 0.834", "H 2.746 0.063 -1.492", "H 3.173 1.178 -0.508", "H 1.147 1.533 -1.236", "H -0.433 1.406 -1.565", "H 0.354 3.898 1.045", "H 0.095 2.554 -0.508"]}, "notes_on_the_results": {"doubts": ["The highest point of the climb is held point 1, and no saddle, so the barrier is only a rough one."]}, "run_times": ["search by a learned potential (OrbMol-v2) plus a model of solvation (27 atoms): 1,145 s on 32 vCPUs (AMD EPYC).", "convergence of saddles, with the descents to their ends, by B3LYP-D4 in C-PCM water, in PySCF, 11 runs (27 atoms): 344 to 1,580 s each on 8 vCPUs (AMD EPYC, Intel Xeon).", "relaxation of the lowest candidates by B3LYP-D4 in C-PCM water, in PySCF, 6 runs (27 atoms): 354 to 500 s each on 8 vCPUs (AMD EPYC, Intel Xeon).", "vibrations by B3LYP-D4 in C-PCM water, in PySCF, 11 runs (27 atoms): 469 to 1,071 s each on 16 vCPUs (AMD EPYC, Intel Xeon).", "def2-TZVPD single points in PySCF, in four functionals in SMD water, and in ωB97M-V also in C-PCM and a vacuum, 14 runs (27 atoms): 489 to 898 s each on 8 vCPUs (AMD EPYC, Intel Xeon).", "search by a learned potential (OrbMol-v2) plus a model of solvation, 6 runs (12 to 27 atoms): 67 to 1,447 s each on 16 vCPUs (AMD EPYC, Intel Xeon).", "relaxed scan of a bond by B3LYP-D4 in C-PCM water, in PySCF (27 atoms): 279 s on 8 vCPUs (AMD EPYC).", "relaxation of the lowest candidates by B3LYP-D4 in C-PCM water, in PySCF, 9 runs (2 to 15 atoms): 12 to 188 s each on 4 vCPUs (AMD EPYC, Intel Xeon).", "vibrations by B3LYP-D4 in C-PCM water, in PySCF, 5 runs (2 to 15 atoms): 7 to 311 s each on 4 vCPUs (AMD EPYC).", "search by a learned potential (OrbMol-v2) plus a model of solvation, 3 runs (2 to 9 atoms): 11 to 208 s each on 4 vCPUs (AMD EPYC).", "def2-TZVPD single points in PySCF, in four functionals in SMD water, and in ωB97M-V also in C-PCM and a vacuum, 5 runs (2 to 15 atoms): 11 to 171 s each on 4 vCPUs (AMD EPYC, Intel Xeon)."]}